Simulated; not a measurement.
{"formula": "LaMgCu2Ge2", "space_group": "P-3m1", "property": "orbital make-up of the electronic states", "method": {"name": "r²SCAN, with Löwdin's projections of the states", "program": "our DFT code", "known_error": "In our tests on 61 crystals, our DFT code and VASP agreed within 0.05 eV on a centre and 1 point on a share nine times in ten, but another choice of orbitals often changes a share by 10 to 60% of itself, and typically moves a centre by 0.1 eV, or by 0.3 for an early metal's d and 0.7 for a metal's p."}, "notes": ["Our DFT code projects the states on free atoms' orbitals, made orthogonal by Löwdin's method, and our own script averages over energy, so counts and shares are approximate.", "A shell's centre is the mean energy of the middle 80% of its filled states, over all its element's atoms, and its marks are the means around their 10% and 90% points. Its count includes its share of the bonds, so a formally empty shell has one too.", "Energies are from the Fermi level, and states are counted down to −12 eV, or −17 for La 5d, Ge 4s and Ge 4p. A shell may have gaps between its marks, so its centre is a mean and needn't be a level. Weight in a distant band can pull a mark far out, and the centre too.", "Densities of states are of both spins, and are converged to about 5%, except beside narrow peaks and in dips. Those at the Fermi level are averaged over about 0.1 eV, so beside a steep edge they take in its tail.", "The rest of the states lies in shells that aren't named, such as most elements' outer s, or in no orbital, as between the atoms. Most metals' empty p shells aren't projected on, so their neighbours' counts and shares take in part of that weight.", "The d shell of La is wide enough to take in part of the neighbours' states, so its weight in the filled states and at the Fermi level can be too high.", "The f shell of La is empty in the free atom, so its count is mixed in from other states, and its weight in the filled states and at the Fermi level depends much on the projection."], "values": {"filled_shells": {"La 5d": {"electrons_per_atom": 2.3, "centre_eV": -2.27, "lower_mark_eV": -7.5, "upper_mark_eV": -0.3}, "La 4f": {"electrons_per_atom": 0.2, "centre_eV": -1.54, "lower_mark_eV": -4.9, "upper_mark_eV": -0.2}, "Cu 3d": {"electrons_per_atom": 9.7, "centre_eV": -3.3, "lower_mark_eV": -4.1, "upper_mark_eV": -2.4}, "Ge 4s": {"electrons_per_atom": 1.5, "centre_eV": -8.66, "lower_mark_eV": -10.0, "upper_mark_eV": -4.1}, "Ge 4p": {"electrons_per_atom": 3.5, "centre_eV": -2.7, "lower_mark_eV": -5.2, "upper_mark_eV": -0.6}}, "states_at_the_fermi_level_per_eV_per_atom": 0.37, "mean_states_per_eV_per_atom_in_ranges_from_the_fermi_level": {"−1.5 to 0 eV": 0.49, "−0.3 to 0 eV": 0.4, "0 to 0.3 eV": 0.32, "0 to 1.5 eV": 0.25}, "shares_at_the_fermi_level_percent": {"Ge 4p": 47, "La 5d": 27, "Cu 3d": 12, "La 4f": 5, "Ge 4s": 2, "the rest": 8}, "states_at_the_fermi_level_per_eV_per_atom_of_its_element": {"La 5d": 0.6, "La 4f": 0.1, "Cu 3d": 0.14, "Ge 4s": 0.017, "Ge 4p": 0.52}}, "structure": {"cell": {"a": 4.218, "c": 7.192}, "sites": [["La", "1a", 0, 0, 0], ["Mg", "1b", 0, 0, 0.5], ["Cu", "2d", "1/3", "2/3", 0.3301], ["Ge", "2d", "1/3", "2/3", 0.7236]], "relaxed_in": "r²SCAN", "starting_structure": "a calculated one from the Alexandria database"}, "ground_state": {"method": "r²SCAN", "program": "our DFT code", "energy_above_hull_meV_per_atom": 12, "magnetic_order": "none"}, "notes_on_the_results": {"notes": ["Within 1.5 eV of the Fermi level the density of states, per eV and atom and averaged over about 0.1 eV, is highest (0.62) at −1.15 eV. Within 1.5 eV of the Fermi level it is lowest (0.12) at +0.55 eV."]}, "run_times": {"this_property": ["Our DFT code, r²SCAN single point with density of states (6 atoms, 500 k-points, 2,916-point k-mesh for the density of states): 10 s on 16 vCPUs (AMD EPYC)."]}}